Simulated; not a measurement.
{"formula": "PrScO3", "space_group": "Pnma", "property": "band gap", "method": {"name": "HSE06, without phonons or spin–orbit coupling", "program": "our DFT code"}, "notes": ["Real 4f levels can lie within the gap, and absorb light below it.", "The remaining notes are on the crystal's structure and ground state.", "Pr is calculated as trivalent, with its 4f electrons held in the core, so their moment and levels are left out. Its PAW file is pslibrary's, regenerated with an added f projector that was set by agreement with VASP."], "values": {"band_gap_eV": 6.09, "gap_type": "direct", "valence_top_at": "Γ", "conduction_bottom_at": "Γ", "least_direct_gap_eV": 6.09}, "measured": ["The measured optical gap is 5.76 eV, extrapolated as a direct edge, at an unstated temperature, by spectroscopic ellipsometry, on a film, taken here to be of the form with space group Pnma (Christen et al., Applied Physics Letters, 2006). The calculation holds the 4f electrons of Pr in the core, and so leaves out their levels, which may set a measured gap.", "A measured optical gap includes the effect of vibrations, which usually narrow it, by as much as 1 eV in the widest gaps. The exciton's binding lowers it too, and only some calculations include that. It can lie above a calculated one where the gap is indirect or forbidden, or where it is read from a Tauc plot, which depends on the kind of transition that is assumed.", "Measured: band gap 4.74 eV."], "structure": {"cell": {"a": 5.812, "b": 8.054, "c": 5.618}, "sites": [["Pr", "4c", 0.0536, 0.25, 0.4855], ["Sc", "4a", 0, 0, 0], ["O", "4c", 0.4638, 0.25, 0.603], ["O", "8d", 0.2023, 0.5548, 0.7017]], "relaxed_in": "r²SCAN", "starting_structure": "a measured one from the Crystallography Open Database"}, "ground_state": {"method": "r²SCAN", "program": "our DFT code", "energy_above_hull_meV_per_atom": 0, "band_gap_eV": 4.88, "magnetic_order_without_4f_moments": "none"}, "notes_on_the_results": {"on_the_method": {"known_error": "In our tests on 19 crystals other than halides to which it gave over 6 eV, HSE06 missed the measured gap, mostly an edge of absorption, by 0.65 eV on average, and was usually too narrow."}}, "run_times": {"this_property": ["Our DFT code, HSE06 single point with band energies (20 atoms, 24 k-points, bands at 6 k-points): 74 s on 16 vCPUs (AMD EPYC)."]}}